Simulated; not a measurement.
{"formula": "C10H10Br2Cl4CuN2", "space_group": "C2/c", "property": "orbital make-up of the electronic states", "method": {"name": "r²SCAN+rVV10, with Löwdin's projections of the states", "program": "our DFT code", "known_error": "In our tests on 61 crystals, our DFT code and VASP agreed within 0.05 eV on a centre and 1 point on a share nine times in ten, but another choice of orbitals often changes a share by 10 to 60% of itself, and typically moves a centre by 0.1 eV, or by 0.3 for an early metal's d and 0.7 for a metal's p."}, "notes": ["Our DFT code projects the states on free atoms' orbitals, made orthogonal by Löwdin's method, and our own script averages over energy, so counts and shares are approximate.", "A shell's centre is the mean energy of the middle 80% of its filled states, over all its element's atoms, and its marks are the means around their 10% and 90% points. Its count includes its share of the bonds, so a formally empty shell has one too.", "Energies are from the valence-band top, and states are counted down to −12 eV. A shell may have gaps between its marks, so its centre is a mean and needn't be a level. Weight in a distant band can pull a mark far out, and the centre too.", "The shares of the highest filled and the lowest empty state are means over any states that are degenerate with them. Those within 0.3 eV can differ, since a flatter band nearby can outweigh that state.", "The rest of the states lies in shells that aren't named, such as most elements' outer s, or in no orbital, as between the atoms. Most metals' empty p shells aren't projected on, so their neighbours' counts and shares take in part of that weight.", "These states are calculated without spin–orbit coupling, which would split Br 4p.", "The remaining notes are on the crystal's structure and ground state.", "r²SCAN binds monovalent Cu in halides too weakly against divalent Cu and the metal, by 0.3 to 0.5 eV for each Cu atom in our tests against measurement. So it makes the real CuCl, CuBr and CuI unstable, and halides with less Cu too stable.", "Without a U, the gap in r²SCAN+rVV10 of a compound with moments on an open d shell can be several times too narrow.", "r²SCAN+rVV10 can choose the wrong magnetic order, or give one to a crystal that really has none."], "caution": "Some of these results are doubtful; see the notes after them.", "values": {"filled_shells": {"N 2p": {"electrons_per_atom": 3.5, "centre_eV": -7.25, "lower_mark_eV": -11.6, "upper_mark_eV": -2.5}, "H 1s": {"electrons_per_atom": 0.6, "centre_eV": -6.43, "lower_mark_eV": -10.8, "upper_mark_eV": -4.0}, "Cu 3d": {"electrons_per_atom": 9.3, "centre_eV": -1.74, "lower_mark_eV": -3.3, "upper_mark_eV": -0.1}, "C 2p": {"electrons_per_atom": 2.8, "centre_eV": -5.39, "lower_mark_eV": -10.2, "upper_mark_eV": -1.9}, "Br 4p": {"electrons_per_atom": 4.9, "centre_eV": -2.58, "lower_mark_eV": -6.0, "upper_mark_eV": -1.0}, "Cl 3p": {"electrons_per_atom": 5.6, "centre_eV": -1.52, "lower_mark_eV": -3.3, "upper_mark_eV": -0.3}}, "shares_within_0.3_eV_of_the_valence_band_top_percent": {"Cl 3p": 54, "Cu 3d": 42, "C 2p": 1, "Br 4p": 1, "the rest": 2}, "shares_within_0.3_eV_of_the_conduction_band_bottom_percent": {"Cu 3d": 53, "Cl 3p": 43, "the rest": 3}, "shares_of_the_highest_filled_state_percent": {"Cl 3p": 52, "Cu 3d": 45, "C 2p": 1, "the rest": 1}, "shares_of_the_lowest_empty_state_percent": {"Cu 3d": 53, "Cl 3p": 42, "C 2p": 1, "the rest": 3}, "other_spins_edge_below_the_valence_band_top_eV": 0.07, "other_spins_edge_above_the_conduction_band_bottom_eV": 1.65, "top_and_bottom_have_opposite_spins": false}, "structure": {"cell": {"a": 13.722, "b": 9.601, "c": 12.387, "beta": 93.42}, "sites": [["N", "8f", 0.2187, 0.1137, 0.4175], ["H", "8f", 0.0257, 0.2565, 0.0051], ["H", "8f", 0.0552, 0.3527, 0.3354], ["H", "8f", 0.0559, 0.0679, 0.6041], ["H", "8f", 0.2179, 0.2521, 0.2904], ["H", "8f", 0.2145, 0.4253, 0.6058], ["Cu", "4e", 0, 0.6699, 0.25], ["C", "8f", 0.0437, 0.2152, 0.4722], ["C", "8f", 0.0881, 0.269, 0.383], ["C", "8f", 0.0884, 0.1092, 0.5335], ["C", "8f", 0.1766, 0.2158, 0.3569], ["C", "8f", 0.1773, 0.0594, 0.5035], ["Br", "8f", 0.2467, 0.0811, 0.0788], ["Cl", "8f", 0.0902, 0.4883, 0.6643], ["Cl", "8f", 0.1178, 0.1794, 0.8027]], "relaxed_in": "r²SCAN+rVV10", "starting_structure": "a measured one from the Crystallography Open Database"}, "ground_state": {"method": "r²SCAN+rVV10", "program": "our DFT code", "energy_above_hull_meV_per_atom": 221, "magnetic_order": "ferromagnetic", "kind_of_order_is_decided_in_this_method": false}, "notes_on_the_results": {"notes": ["What a shell has below the lowest energy that is counted, as in the 2s bands of N, O and F, is left out, so its count can be short. That limit may run through a band here, so the marks and centres of N 2p, H 1s and C 2p may depend on it.", "The remaining notes are on the crystal's structure and ground state.", "Its cell's c ends 10% shorter than in the measured structure from which it began. The calculation leaves out thermal and zero-point expansion.", "The magnetic order is undecided, since the lowest states are too close to rank with confidence. The spins lie 7.0 Å or more apart and hardly couple, so they would be paramagnetic at all but the lowest temperatures."]}, "run_times": {"this_property": ["Our DFT code, r²SCAN+rVV10 single point with density of states (58 atoms, 48 k-points, 245-point k-mesh for the density of states, spin-polarised): 7.3 min on 16 vCPUs (Intel Xeon)."]}}